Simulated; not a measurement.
{"formula": "Na2Ni3Cl8", "space_group": "R-3m", "property": "refractive index and optical absorption", "method": {"name": "r²SCAN+U by independent particles, moved to HSE06's gap, without excitons, local fields, phonons or spin–orbit coupling", "program": "dft", "known_error": "We have no test on magnets, and in our tests on 54 other crystals with direct gaps over 1.2 eV, it missed the refractive index measured below the gap by 3% on average."}, "notes": ["In a magnet one shift for all transitions is crude, and those within an ion's own shell, which colour many such crystals, are missing.", "The onsets share the error of HSE06's gap. In our tests on 44 magnetic insulators of 3d metals, HSE06 missed the measured gap, mostly an edge of absorption, by 0.7 eV on average, and was usually too wide.", "The remaining notes are on the crystal's structure and ground state.", "In our tests on five chlorides and bromides, the gap in r²SCAN with a U was up to 1.5 eV too narrow.", "r²SCAN+U can choose the wrong magnetic order, or give one to a crystal that really has none."], "caution": "The crystal's structure or ground state is in some doubt; see the notes after the results.", "structure": {"cell": {"a": 7.116, "c": 19.34}, "sites": [["Na", "6c", 0, 0, 0.3402], ["Ni", "9d", 0.5, 0, 0.5], ["Cl", "6c", 0, 0, 0.0981], ["Cl", "18h", 0.1587, 0.8413, 0.2362]], "relaxed_in": "r²SCAN+U (U = 2.4 eV on Ni)", "starting_structure": "a calculated one, made by putting other elements into a structure from the Materials Project or the Crystallography Open Database and relaxing it with the learned potential PET-OMat"}, "values": {"refractive_index_at_long_wavelengths": 1.77, "electronic_permittivity": 3.15, "refractive_index_at_589_nm": 1.81, "refractive_index_at_589_nm_by_polarisation": {"across c": 1.82, "along c": 1.78}, "birefringence_at_long_wavelengths": 0.03, "birefringence_at_589_nm": 0.034, "abbe_number": 34, "onset_of_direct_absorption_at_1_per_μm_eV": 4.63, "onset_above_band_gap_eV": 0.33, "onset_of_direct_absorption_at_10_per_μm_eV": 4.81, "direct_absorption_at_589_nm_per_μm": 0, "efficiency_of_an_ideal_solar_cell_0.5_μm_thick_by_direct_absorption_percent": 0.0}, "ground_state": {"method": "r²SCAN+U", "program": "dft", "energy_above_hull_meV_per_atom": 20, "magnetic_order": "antiferromagnetic", "kind_of_order_is_decided_in_this_method": false}, "notes_on_the_results": {"notes": ["Every transition is moved up by 1.03 eV, which makes the least direct gap 4.38 eV, as in HSE06. The band gap in HSE06 is 4.30 eV, and without phonons nothing is absorbed between the two.", "The transition across r²SCAN+U's least direct gap is forbidden or nearly so: its Kane energy 2|p|²/m is under 0.01 eV. The first transition at that point whose mean Kane energy is 1 eV or more lies 3.01 eV higher.", "The polarisations' onsets lie close together: their spread, from where one reaches 1 per μm to where all do, is 0.01 eV.", "Up to 11 eV, the mean ε₂, smoothed by 0.1 eV, has 5 peaks, of which the lowest in energy and the most prominent are 1.4 at 4.9 eV, 1.8 at 5.8 eV, 1.7 at 7.9 eV and 4.0 at 9.5 eV.", "The remaining notes are on the crystal's structure and ground state.", "The magnetic order is undecided, since the lowest states are too close to rank with confidence.", "The gap depends on the order: in r²SCAN+U and on the same k-points, another state, with a net moment of 6.0 μB per formula unit, has a gap that is 0.08 eV narrower."]}, "run_times": {"this_property": ["HSE06 single point with band energies (26 atoms, 16 k-points, bands at 3 k-points, spin-polarised): 98 s on 16 vCPUs (Intel Xeon).", "r²SCAN+U single point with independent-particle optics (26 atoms, 81 k-points, 264 bands, k·p interpolation between the k-points, spin-polarised): 80 s on 16 vCPUs (Intel Xeon).", "r²SCAN+U single point with independent-particle optics (26 atoms, 81 k-points, 1 k-point for the optics, 79 empty bands, spin-polarised): 45 s on 16 vCPUs (Intel Xeon).", "Together these used 59 vCPU-minutes."]}}